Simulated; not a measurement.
{"formula": "SiSe2", "space_group": "I-42d", "property": "point defect", "of": {"defect": "Se on Si's site"}, "method": {"name": "HSE06 supercell at one k-point, with the atoms held where r²SCAN+rVV10 left them after a search in PBEsol, and corrected for its size", "program": "VASP 6.6.1, with our DFT code for the band gap and the permittivities, and pydefect 0.10.1 for the correction"}, "notes": ["Charges from +2 to −4 were calculated, in a supercell of 48 atoms whose images lie 11.6 Å apart. There, at one mean-value k-point, away from Γ, VASP relaxed 29 defect structures with PBEsol, and then, with r²SCAN+rVV10, the best at each charge that the defect held. A relaxation stops, often at its first step in the second functional, once it is predicted to gain under 4 meV more in the first or 8 meV in the second, and that gain is counted. One that runs out of steps may have up to 50 meV left. The size correction (after Kumagai and Oba) uses a static permittivity of 7.8 to 8.6 by axis.", "Only the nearest neighbours are listed, so longer bonds may be left out.", "The remaining notes are on the crystal's structure and ground state.", "The gap in r²SCAN+rVV10 is typically 20 to 30% too narrow, by our tests."], "caution": "Some of these results are doubtful; see the notes after them.", "values": {"host_band_gap_eV": 3.27, "stable_charges": [2, 1, 0, -1, -2], "transition_levels": [{"charges": "+2/+1", "above_valence_band_eV": 0.54, "below_conduction_band_eV": 2.74}, {"charges": "+1/0", "above_valence_band_eV": 0.67, "below_conduction_band_eV": 2.61}, {"charges": "0/-1", "above_valence_band_eV": 1.84, "below_conduction_band_eV": 1.44}, {"charges": "-1/-2", "above_valence_band_eV": 2.4, "below_conduction_band_eV": 0.88}]}, "structure": {"cell": {"a": 5.784, "c": 9.17}, "sites": [["Si", "4a", 0, 0, 0], ["Se", "8d", 0.2334, 0.25, 0.125]], "relaxed_in": "r²SCAN+rVV10", "starting_structure": "a calculated one from the Alexandria database"}, "ground_state": {"method": "r²SCAN+rVV10", "program": "our DFT code", "energy_above_hull_meV_per_atom": 0, "magnetic_order": "none"}, "notes_on_the_results": {"notes": ["VASP then ran HSE06 on seven of the defect's structures and on the perfect cell, with the atoms held. Those are the states that were stable in r²SCAN or might become so, and the hybrid hasn't tested any other charge. The valence-band top is the perfect cell's highest level, moved by r²SCAN's step from its k-point to the true top, and the gap of 3.3 eV is HSE06's by our DFT code.", "As the Fermi level rises through the gap, the defect's charge goes from +2 to +1, then 0, then −1, then −2. (+2/+1) lies 0.54 eV above the valence-band top and 2.74 eV below the conduction-band bottom. (+1/0) lies 0.67 eV above the valence-band top and 2.61 eV below the conduction-band bottom. (0/−1) lies 1.84 eV above the valence-band top and 1.44 eV below the conduction-band bottom. (−1/−2) lies 2.40 eV above the valence-band top and 0.88 eV below the conduction-band bottom.", "Counting from the valence-band top, the study from r²SCAN+rVV10's energies, in the same gap, has (+2/+1) at 0.27 eV; (+1/0) at 0.58 eV; (0/−1) at 1.80 eV; (−1/−2) at 2.40 eV.", "At a charge of +2, it has 3 Se at 2.40 Å, where Si had 4 Se at 2.29 Å (of which 1 Se is now 2.99 Å away), and one Se atom has moved 0.9 Å away from the defect's site, and two Se have formed a bond of 2.46 Å. At a charge of +1, with one unpaired electron and 74% of the atoms' spin on four Se, it has 4 Se at 2.47 to 2.51 Å, where Si had 4 Se at 2.29 Å. At a charge of 0, it has 4 Se at 2.47 to 2.60 Å, where Si had 4 Se at 2.29 Å. At a charge of −1, with one unpaired electron and 85% of the atoms' spin on two Se, it has 4 Se at 2.45 to 2.92 Å, where Si had 4 Se at 2.29 Å, and lies 0.5 Å off the site. At a charge of −2, it has 3 Se at 2.43 to 2.69 Å, where Si had 4 Se at 2.29 Å (of which 1 Se is now 3.33 Å away), and lies 0.7 Å off the site.", "The charge +1 is stable by only 0.07 eV, which is within this method's error, so it may not be stable at all. HSE06 often makes so wide a gap too narrow, by a few tenths of an eV or, in the widest, by over 2 eV, so levels may lie further from one edge or both than is given, and one just inside the true gap may be missed.", "Another form of this crystal is 4 meV per atom lower, so this one may be unstable to a distortion that this supercell can't hold."], "on_the_method": {"known_error": "This sort of defect wasn't checked systematically, but donors' levels deeper than 0.1 eV were 0.3 eV from measured ones on average, and anion vacancies' 0.5 eV."}}, "run_times": {"this_property": ["Our DFT code, r²SCAN single point, 2 runs (6 atoms): 6 s (75 k-points) and 8 s (245 k-points) on 4 vCPUs (AMD EPYC).", "Our DFT code, r²SCAN single point with band energies, 3 runs (6 atoms, 75 k-points): from 7 s (bands at 17 k-points) to 12 s (bands at 60 k-points) on 4 vCPUs (AMD EPYC), summing to 27 s.", "Our DFT code, HSE06 single point with band energies (6 atoms, 75 k-points, bands at 4 k-points): 46 s on 16 vCPUs (Intel Xeon).", "Our DFT code, r²SCAN single point with band energies (6 atoms, 5×5×5 k-mesh, bands at 4 k-points): 12 s on 4 vCPUs (Intel Xeon).", "Our DFT code, r²SCAN DFPT Γ-point phonons, permittivity and Born charges with their ground state (6 atoms, 5×5×5 k-mesh, further k-points of its own for the field's response): 9 s on 16 vCPUs (AMD EPYC).", "pydefect, finite-size charge corrections, 36 runs: 2 to 3 s each on 4 vCPUs, summing to 89 s.", "Its runs, timed or not, include those on the perfect crystal, and the semilocal search for the defect's structures."]}}